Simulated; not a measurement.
{"formula": "Mg2CdSeS2", "space_group": "Cmc2_1", "property": "quasiparticle band gap", "method": {"name": "G₀W₀ from r²SCAN, without phonons or spin–orbit coupling, but for the values that name the coupling", "program": "dft", "known_error": "In our tests on 44 semiconductors without heavy atoms, none an oxide, G₀W₀ from r²SCAN missed the measured band gap by 0.15 eV on average, and was more often too wide."}, "notes": ["For the gap with spin–orbit coupling, each band edge is moved as the coupling moves it in r²SCAN.", "Excitons absorb light below this gap: by some tens of meV in a covalent semiconductor, by up to several tenths of an eV in an oxide, and by 1 to 4 eV where molecular ions or separate groups, such as NO₂⁻ or VO₄³⁻, hold them.", "The DFT code gives the quasiparticle levels, and our own scripts extrapolate them in plane waves and k-points and interpolate them onto a denser mesh of k-points."], "values": {"band_gap_eV": 4.13, "gap_type": "direct", "valence_top_at": "Γ", "conduction_bottom_at": "Γ", "least_direct_gap_eV": 4.13, "numerical_error_eV": 0.06, "quasiparticle_weight_at_valence_top": 0.78, "quasiparticle_weight_at_conduction_bottom": 0.82, "gap_between_the_same_states_in_r²SCAN_eV": 2.99, "gap_between_the_same_states_with_bare_exchange_eV": 9.3, "band_gap_with_spin_orbit_eV": 4.07, "least_direct_gap_with_spin_orbit_eV": 4.07}, "structure": {"cell": {"a": 12.379, "b": 7.112, "c": 6.644}, "sites": [["Mg", "8b", 0.1739, 0.1601, 0], ["Cd", "4a", 0, 0.3201, 0.4829], ["Se", "4a", 0, 0.3205, 0.8823], ["S", "8b", 0.1735, 0.1604, 0.3684]], "relaxed_in": "r²SCAN+rVV10", "starting_structure": "a calculated one from the Alexandria database"}, "ground_state": {"method": "r²SCAN+rVV10", "program": "dft", "energy_above_hull_meV_per_atom": 59, "band_gap_eV": 2.93, "magnetic_order": "none"}, "notes_on_the_results": {"notes": ["G₀W₀ starts from r²SCAN without rVV10, whose gap on this structure is 2.99 eV.", "On 27 k-points, with the screening and the empty bands cut off at 100 eV, G₀W₀'s gap is an unconverged 3.96 eV. Extrapolating the mesh, from 8 and 27 points, changes that by +0.01 eV. Extrapolating the basis, by runs with harder PAW files and cutoffs of up to 260 eV on a coarser mesh, and by a remainder that is fitted to higher cutoffs in small cells, changes it by +0.16 eV. The numerical error is about ±0.06 eV, mostly from the basis."]}, "run_times": {"this_property": ["G₀W₀@r²SCAN quasiparticle energies with their ground state, 4 runs (12 atoms): from 18 s (4 k-points, 732 bands, 100 eV screening cutoff) to 44 s (8 k-points, 732 bands, 100 eV screening cutoff) on 4 vCPUs (Intel Xeon), summing to 2.0 min.", "G₀W₀@r²SCAN quasiparticle energies with their ground state, 2 runs (12 atoms): 24 s (3×3×3 k-mesh, 732 bands, 100 eV screening cutoff) and 64 s (4 k-points, 2,852 bands, 260 eV screening cutoff) on 16 vCPUs.", "r²SCAN+rVV10 single point with band energies (12 atoms, 36 k-points, bands at 8 k-points): 7 s on 16 vCPUs (AMD EPYC).", "r²SCAN single point, 2 runs (12 atoms): 8 s (36 k-points) and 43 s (128 k-points) on 4 vCPUs.", "r²SCAN single point with band energies, 2 runs (12 atoms, 36 k-points): 18 s (bands at 4 k-points) and 36 s (bands at 63 k-points) on 4 vCPUs (Intel Xeon).", "r²SCAN+SOC single point with band energies (12 atoms, 36 k-points, with a search for the band edges over many further k-points): 85 s on 4 vCPUs (Intel Xeon).", "Together these used 46 vCPU-minutes."]}}